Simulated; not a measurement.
{"formula": "Ba3Mg2Cu2Sb4", "space_group": "P-3m1", "property": "effective masses", "method": {"name": "r²SCAN+rVV10 without spin–orbit coupling or phonons, as the bare bands' conductivity masses, averaged over each edge's carriers at 300 K", "program": "The DFT code and BoltzTraP2 26.3.1", "known_error": "In our tests against HSE06 with spin–orbit coupling, r²SCAN's mean masses were 8% off for the electrons of 12 semiconductors and 13% off for the holes of nine, which were mostly too light."}, "notes": ["A carrier's mass is the harmonic mean over directions.", "The distance to the next band is the least at one k-point, among the states within 0.1 eV of the edge.", "Spin–orbit coupling on its heavy atoms can change the masses markedly.", "Spin–orbit coupling splits a degenerate valence top, and can make the holes' density-of-states mass lighter.", "The remaining notes are on the crystal's structure and ground state.", "With spin–orbit coupling a gap in r²SCAN+rVV10 is usually too narrow, so it needn't be nearer the real one than the gap without."], "caution": "The crystal's structure or ground state is in some doubt; see the notes after the results.", "structure": {"cell": {"a": 4.66, "c": 17.629}, "sites": [["Ba", "1a", 0, 0, 0], ["Ba", "2c", 0, 0, 0.2658], ["Mg", "2d", "1/3", "2/3", 0.4435], ["Cu", "2d", "1/3", "2/3", 0.8667], ["Sb", "2d", "1/3", "2/3", 0.1328], ["Sb", "2d", "1/3", "2/3", 0.6082]], "relaxed_in": "r²SCAN+rVV10", "starting_structure": "a calculated one, made by putting other elements into a structure from the Materials Project or the Crystallography Open Database and relaxing it with the learned potential PET-OMat"}, "values": {"electron_mass_mₑ": 0.76, "electron_masses_by_direction_mₑ": {"in the ab plane": 0.62, "along c": 1.4}, "electron_density_of_states_mass_mₑ": 1.6, "effective_density_of_conduction_states_at_300_K_per_cm3": 5e+19, "conduction_bottom_at": "L", "distance_to_the_next_conduction_band_eV": 0.04, "hole_mass_mₑ": 0.27, "hole_masses_by_direction_mₑ": {"in the ab plane": 0.19, "along c": 3.3}, "hole_density_of_states_mass_mₑ": 0.61, "effective_density_of_valence_states_at_300_K_per_cm3": 1.2e+19, "valence_top_at": "Γ", "distance_to_the_next_valence_band_eV": 0.0}, "ground_state": {"method": "r²SCAN+rVV10", "program": "dft", "energy_above_hull_meV_per_atom": 8, "magnetic_order": "none"}, "notes_on_the_results": {"notes": ["Two bands meet at the valence top.", "The remaining notes are on the crystal's structure and ground state.", "In r²SCAN+rVV10, a gap as narrow as this crystal's is often half the real one, or less."]}, "run_times": {"this_property": ["r²SCAN+rVV10 single point with band energies, 6 runs (11 atoms, 98 k-points): from 8 s (bands at 27 k-points) to 27 s (bands at 320 k-points) on 16 vCPUs (AMD EPYC), summing to 1.9 min.", "BoltzTraP2, band interpolation and Boltzmann transport (11 atoms, 7 bands, 661 irreducible k-points): 17 s on 4 vCPUs (Intel Xeon).", "Together these used 32 vCPU-minutes."]}}